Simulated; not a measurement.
{"formula": "BiInSe", "space_group": "Pnma", "property": "spin–orbit splittings at the band edges", "method": {"name": "r²SCAN with spin–orbit coupling", "program": "dft", "known_error": "In our tests on 11 semiconductors with no atom heavier than tellurium, r²SCAN's split-off energies were typically 5% under the measured ones (in Carrier and Wei, arXiv:cond-mat/0403409), while its gaps are usually too narrow, and its spin splittings have had only one test against measurement (Sakano et al., arXiv:1205.3005)."}, "notes": ["The bands, and so the gap, were made self-consistent with spin–orbit coupling, with no atom moved.", "The crystal has an inversion, which with time reversal keeps every level twofold, so no band's spins are split.", "Coordinates of k are in the reciprocal axes of the conventional cell.", "The remaining notes are on the crystal's structure and ground state.", "The ground state's two gaps alone don't show whether spin–orbit coupling has inverted the bands.", "Without spin–orbit coupling, the gap in r²SCAN+rVV10 of a compound of Pb, Bi or Po can be far wider than the real one, as it is in PbTe and Bi₂Te₃.", "With spin–orbit coupling a gap in r²SCAN+rVV10 is usually too narrow, unless the bands are inverted, so it needn't be nearer the real one than the gap without."], "caution": "Some of these results are doubtful; see the notes after them.", "values": {"r²SCAN_gap_without_the_coupling_eV": 0.86, "r²SCAN_gap_with_the_coupling_eV": 0.4, "valence_top_at": "near k = (0, 0, 0.35)", "conduction_bottom_at": "near k = (0, 0, 0.2)", "valence_spin_splitting_meV": 0, "valence_spin_splitting_coefficient_α_eV_Å": 0, "conduction_spin_splitting_meV": 0, "conduction_spin_splitting_coefficient_α_eV_Å": 0}, "structure": {"cell": {"a": 17.148, "b": 4.23, "c": 5.072}, "sites": [["Bi", "4c", 0.0339, 0.25, 0.1787], ["In", "4c", 0.1736, 0.25, 0.8631], ["Se", "4c", 0.3196, 0.25, 0.0341]], "relaxed_in": "r²SCAN+rVV10", "starting_structure": "a guess, made by putting other elements into another crystal's structure, and relaxing or resizing it with learned potentials"}, "ground_state": {"method": "r²SCAN+rVV10", "program": "dft", "energy_above_hull_meV_per_atom": 0, "magnetic_order": "none"}, "notes_on_the_results": {"notes": ["In so narrow a gap the coupling may have inverted the bands, which this calculation doesn't check.", "Without the coupling, neither edge is a threefold level that lies clear of the other bands, so no split-off energy is given."]}, "run_times": {"this_property": ["r²SCAN single point, 2 runs (12 atoms): 14 s (24 k-points) and 30 s (120 k-points) on 4 vCPUs (AMD EPYC).", "r²SCAN single point with band energies (12 atoms, 24 k-points, bands at 52 k-points): 15 s on 16 vCPUs (AMD EPYC).", "r²SCAN single point with band energies, 3 runs (12 atoms, 24 k-points): from 14 s (bands at 38 k-points) to 23 s (bands at 22 k-points) on 4 vCPUs (AMD EPYC), summing to 60 s.", "r²SCAN+SOC single point with band energies (12 atoms, 24 k-points, with a search for the band edges over many further k-points): 17 s on 16 vCPUs (AMD EPYC).", "Together these used 15 vCPU-minutes."]}}